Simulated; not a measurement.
{"formula": "Au4In3Sn3", "space_group": "Cm", "property": "Mössbauer parameters", "of": {"nucleus": "197Au"}, "method": {"name": "r²SCAN", "program": "dft", "known_error": "Those of linear gold(I) were 11 to 38% too small, and those of square-planar gold(III) up to 1.9 mm/s off, most of all where the measured one is near zero."}, "notes": ["Spin–orbit coupling is left out, which can move the gradients at and beside Au, In and Sn. In our tests it moved some heavy elements' by next to nothing, and Bi's in Bi₂Se₃ by over half.", "The line was fitted to shifts from −1.47 to +2.45 mm/s, so one outside that range may be further off."], "structure": {"cell": {"a": 7.877, "b": 4.513, "c": 13.292, "beta": 89.98}, "sites": [["Au", "2a", 0, 0, 0], ["Au", "2a", 0.0007, 0, 0.2145], ["Au", "2a", 0.3341, 0, 0.5017], ["Au", "2a", 0.3356, 0, 0.7143], ["In", "2a", 0.333, 0, 0.2889], ["In", "2a", 1.0021, 0, 0.4282], ["In", "2a", 1.0031, 0, 0.7846], ["Sn", "2a", 0.3327, 0, 0.927], ["Sn", "2a", 0.6684, 0, 0.1153], ["Sn", "2a", 0.6669, 0, 0.6059]], "relaxed_in": "r²SCAN", "starting_structure": "a calculated one from the Materials Project"}, "values": {"sites": {"Au1": {"isomer_shift_mm_per_s": null, "quadrupole_splitting_mm_per_s": -0.44, "Vzz_1e21_V_per_m2": -4.14, "asymmetry": 0.03, "Vzz_axis": "along c (along its bonds to Au and In)"}, "Au2": {"isomer_shift_mm_per_s": null, "quadrupole_splitting_mm_per_s": -0.44, "Vzz_1e21_V_per_m2": -4.17, "asymmetry": 0.03, "Vzz_axis": "along c (along its bonds to Au and In)"}, "Au3": {"isomer_shift_mm_per_s": null, "quadrupole_splitting_mm_per_s": -0.77, "Vzz_1e21_V_per_m2": -7.26, "asymmetry": 0.01, "Vzz_axis": "along c (along its bonds to Au and In)"}, "Au4": {"isomer_shift_mm_per_s": null, "quadrupole_splitting_mm_per_s": -0.79, "Vzz_1e21_V_per_m2": -7.47, "asymmetry": 0.03, "Vzz_axis": "along c (along its bonds to Au and Sn)"}}}, "ground_state": {"method": "r²SCAN", "program": "dft", "energy_above_hull_meV_per_atom": 10, "magnetic_order": "none"}, "notes_on_the_results": {"notes": ["The parameters are for atoms at rest. Velocities are for the γ ray of 77.3 keV. The splitting has the sign of eQVzz, for the ground level's tabulated quadrupole moment Q of +547 mb (Stone, IAEA, INDC(NDS)-0833, 2021). A site's number counts its element's sites in the structure's order.", "At Au1 the isomer shift comes out as +2.96 mm/s.", "At Au2 the isomer shift comes out as +3.35 mm/s.", "At Au3 the isomer shift comes out as +3.30 mm/s.", "At Au4 the isomer shift comes out as +3.14 mm/s.", "By Löwdin's projections in the DFT code, Au2's d orbitals hold 9.61 electrons, and dxy + dx²−y² − (dxz + dyz)/2 − dz² is 0.00, with z along the axis of Vzz; Au3's d orbitals hold 9.61 electrons, and dxy + dx²−y² − (dxz + dyz)/2 − dz² is +0.01, with z along the axis of Vzz; Au4's d orbitals hold 9.61 electrons, and dxy + dx²−y² − (dxz + dyz)/2 − dz² is +0.01, with z along the axis of Vzz. These counts move charge from anions to cations, so they compare only between sites with like neighbours, and to about 0.03 electron. A positive imbalance makes Vzz more positive, but uneven p orbitals, which aren't counted, often outweigh it.", "The isomer shift is against a source in Pt, from the density at the nucleus by a straight line that is fitted to the measured shifts of 12 sites. It misses those by nearly a fifth of their range, so the shift isn't given as a value.", "The remaining notes are on the crystal's structure and ground state.", "The crystal's structure is within 0.1 Å of space group P3m1."]}, "run_times": {"this_property": ["r²SCAN single point with electric field gradients (10 atoms, 1,728 k-points): 88 s on 16 vCPUs (Intel Xeon).", "r²SCAN single point with electric field gradients on a coarser k-mesh as a check (10 atoms, 810 k-points): 3.2 min on 4 vCPUs (Intel Xeon).", "r²SCAN single point (10 atoms, 384 k-points): 20 s on 16 vCPUs (AMD EPYC).", "Together these used 42 vCPU-minutes."]}}